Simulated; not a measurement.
{"formula": "LaBSe3", "space_group": "Pna2_1", "property": "effective masses", "method": {"name": "r²SCAN without spin–orbit coupling or phonons, as the bare bands' conductivity masses, averaged over each edge's carriers at 300 K", "program": "The DFT code and BoltzTraP2 26.3.1", "known_error": "In our tests against HSE06 with spin–orbit coupling, r²SCAN's mean masses were 8% off for the electrons of 12 semiconductors and 13% off for the holes of nine, which were mostly too light."}, "notes": ["A carrier's mass is the harmonic mean over directions.", "The distance to the next band is the least at one k-point, among the states within 0.1 eV of the edge.", "Coordinates of k are in the reciprocal axes of the conventional cell.", "The remaining notes are on the crystal's structure and ground state.", "The gap in r²SCAN is typically 20 to 30% too narrow, by our tests."], "caution": "Some of these results are doubtful; see the notes after them.", "structure": {"cell": {"a": 8.108, "b": 6.341, "c": 9.466}, "sites": [["La", "4a", 0.1146, 0.0724, 0], ["B", "4a", 0.1463, 0.5983, 0.1705], ["Se", "4a", 0.0001, 0.5964, 0.0085], ["Se", "4a", 0.175, 0.8422, 0.2949], ["Se", "4a", 0.2013, 0.8634, 0.703]], "relaxed_in": "r²SCAN", "starting_structure": "a calculated one from the Open Quantum Materials Database"}, "values": {"electron_mass_mₑ": 2.7, "electron_masses_by_direction_mₑ": {"along c": 2.3, "along a": 2.5, "along b": 3.8}, "electron_density_of_states_mass_mₑ": 7.9, "effective_density_of_conduction_states_at_300_K_per_cm3": 5.5e+20, "conduction_bottom_at": "zone-boundary point k = (0, 0.5, 0.5)", "distance_to_the_next_conduction_band_eV": 0.0, "hole_mass_mₑ": 1.6, "hole_masses_by_direction_mₑ": {"along b": 1.1, "along c": 1.5, "along a": 2.7}, "hole_density_of_states_mass_mₑ": 1.5, "effective_density_of_valence_states_at_300_K_per_cm3": 4.5e+19, "valence_top_at": "Γ", "distance_to_the_next_valence_band_eV": 0.0}, "ground_state": {"method": "r²SCAN", "program": "dft", "energy_above_hull_meV_per_atom": 39, "magnetic_order": "none"}, "notes_on_the_results": {"notes": ["Two bands meet at the conduction bottom.", "HSE06 puts the conduction bottom near k = (0.27, 0.23, 0), so the electrons' masses may differ from these."]}, "run_times": {"this_property": ["r²SCAN single point with band energies, 6 runs (20 atoms, 24 k-points): from 19 s (bands at 30 k-points) to 1.9 min (bands at 320 k-points) on 16 vCPUs (AMD EPYC), summing to 8.1 min.", "r²SCAN single point with band energies (20 atoms, 24 k-points, bands at 1 k-point): 23 s on 4 vCPUs (AMD EPYC).", "BoltzTraP2, band interpolation and Boltzmann transport (20 atoms, 10 bands, 545 irreducible k-points): 11 s on 4 vCPUs (AMD EPYC).", "Together these used 2.2 vCPU-hours."]}}